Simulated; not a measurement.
{"material": "amorphous SiO₂/largely crystalline HfO₂ with an oxide layer of 75% Sc and 25% Be", "family": "dipole layers between amorphous silica and largely crystalline hafnia", "design": {"dopant": "Be", "codopant": "Sc", "share": 75}, "added_cations_1e14_per_cm2": {"Be": 1.81, "Sc": 5.44}, "method": "Learned potentials made this structure. NEP89 quenched the two films, and PET-MAD relaxed them, and then, with every mass set to 25 u, melted the middle of the stack at 5000 K, held it at 3200 K for 4.5 ps, cooled it to 1400 K in 9 ps and then to 100 K, and relaxed it. r²SCAN at 500 eV (PAW, Γ point, dipole correction) then relaxed it for up to 12 steps, towards 0.12 eV/Å. Atoms tagged 0 stayed where the potentials put them, and those tagged 2 moved as one body. The undoped stacks' and crystalline oxides' values were calculated beforehand in the DFT code, with the same PAW files. A threshold shift is the vacuum step of a blank, which is the same stack with a layer of HfO₂, less this stack's.", "check_against_measurements": "This method missed its check: for six elements, differences between mean shifts were 0.32 V off, where 0.25 was allowed and predicting no change gives 0.44. That supports a large change's direction, and not its size. The other quantities are unchecked. No measured shift was compared for Be. Measured with Sc alone, in other stacks: −0.05 V for a whole film of its oxide, with fixed charge taken out (Adachi et al., ECS Transactions 11(4), 157, 2007).", "limits": "There is no silicon channel, gate metal or fixed charge, and the layer was put at the interface by hand. The potentials have no explicit long-range electrostatics. PET-MAD's energies favour large dipoles more than r²SCAN's do, so it probably exaggerates differences between layers. The slab's free faces can set its gap. The melt's height is fixed by an assumed volume for each oxide, which the added thickness mostly repeats.", "note": "This is one small glass. Its step scatters from glass to glass by 0.6 to 1.2 V, depending on the layer, so only the mean of many is a prediction. A state's shares are as the DFT code divides it among the atoms, and another division would give other shares.", "zero_of_the_shifts": "The blank only adds HfO₂ to HfO₂, which should shift nothing, yet its vacuum step lies 0.26 ± 0.05 V from that of the stack with no layer, for an unknown cause. So the zero of these shifts is unsure by about that much, and those from the blank were mostly more negative than the measured ones. This layer's mean shift is negative from the blank and positive from the stack with no layer, so the calculation doesn't show which way it moves a threshold.", "threshold_shift_of_all_cells_V": {"mean": -0.103, "standard_error": 0.061, "cells": 128, "mean_from_the_stack_with_no_layer": 0.162}, "r2SCAN": {"vacuum_step_hafnia_less_silica_eV": -1.798, "slab_gap_eV": 3.639, "highest_filled_state_shares": {"O": 0.95, "Si": 0.03, "Hf": 0.01, "Sc": 0.01, "Be": 0.0}, "lowest_empty_state_shares": {"O": 0.39, "Si": 0.0, "Hf": 0.61, "Sc": 0.0, "Be": 0.0}, "threshold_shift_V": 0.569, "largest_force_left_eV_per_angstrom": 0.116, "dopants": {"Be": {"effective_coordination_number": 3.75, "oxygen_bond_angstrom": 1.629, "share_of_its_oxygens_on_Si": 0.71, "share_of_its_oxygens_on_Hf": 0.29}, "Sc": {"effective_coordination_number": 5.05, "oxygen_bond_angstrom": 2.082, "share_of_its_oxygens_on_Si": 0.38, "share_of_its_oxygens_on_Hf": 0.65}}, "Si_O_Si_bridges": 41, "oxygens_on_one_Si": 14, "O_O_bonds": 0}, "structure_from_the_learned_potentials": {"cell_angstrom": [10.5, 10.5, 28.0], "elements": "O Si O O Si Si O O O O O Si O Si O Si O O Si O O O O Si Si O Si O Si O Si O O O Si Si O O Si O O O Si O Si O Si Si Si O O O Si Si O O O Si O O O O O O O Si O O O O O O O O O Hf Hf O O O O O O O O Hf O O O O O O O Hf O O O O O O Hf Hf O O O O Hf O Hf Hf O O O Hf Hf O O O O Hf O O O Hf O Hf O O O Hf Hf Hf O Hf O Hf O Hf Hf Hf Hf O O Hf O O Sc Be O O Be Sc O O Sc O O O Sc Sc Sc O O", "tags": "1000001100100110001011011011110010101011100100010011000011100010000010102122111222221221122212122111122111111221111212211121222222222211112211111111111111111111111", "positions_angstrom": [[8.301, 9.464, 9.613], [5.124, 1.172, 6.202], [5.323, 3.706, 8.54], [8.865, 1.651, 5.904], [7.66, 2.62, 6.423], [10.136, 1.412, 6.875], [9.649, 3.228, 13.04], [1.585, 9.42, 10.064], [8.237, 4.099, 6.171], [4.528, 6.225, 8.546], [3.416, 8.596, 11.696], [8.641, 9.618, 8.031], [7.549, 8.554, 5.18], [2.233, 1.533, 14.593], [4.097, 0.072, 13.13], [0.167, 6.698, 8.566], [8.772, 8.165, 7.329], [3.753, 8.69, 9.007], [2.746, 8.293, 10.306], [9.89, 0.076, 7.753], [0.815, 4.122, 10.225], [6.402, 9.345, 11.667], [0.75, 8.021, 7.769], [9.452, 6.7, 11.474], [2.601, 5.56, 13.807], [2.434, 0.303, 8.065], [7.255, 8.618, 10.557], [8.258, 7.815, 11.614], [2.135, 0.42, 9.675], [3.319, 4.381, 9.942], [5.025, 7.752, 8.59], [9.002, 6.321, 5.361], [6.156, 1.74, 10.235], [10.246, 2.674, 7.903], [8.74, 3.688, 11.772], [6.013, 2.256, 8.736], [2.231, 6.727, 10.427], [3.163, 4.462, 7.142], [0.065, 2.811, 9.561], [4.759, 2.558, 12.417], [6.689, 6.801, 16.656], [3.552, 1.296, 5.821], [1.809, 5.321, 6.84], [6.637, 0.91, 12.77], [9.44, 5.14, 6.389], [1.423, 5.681, 8.393], [2.34, 0.419, 6.456], [2.098, 5.1, 10.723], [8.935, 7.883, 5.721], [7.305, 10.165, 7.307], [2.139, 4.959, 12.339], [7.176, 3.387, 12.005], [4.047, 4.688, 8.534], [1.264, 8.144, 6.22], [5.156, 1.198, 7.839], [0.493, 4.634, 6.12], [6.298, 7.758, 9.598], [6.217, 2.1, 11.803], [9.228, 2.73, 10.512], [9.471, 5.82, 7.867], [0.996, 1.225, 6.05], [10.416, 8.448, 5.317], [8.813, 5.231, 11.356], [2.024, 6.709, 5.974], [6.22, 2.295, 5.711], [6.49, 9.203, 6.259], [7.465, 2.416, 8.028], [5.609, 8.139, 7.114], [10.169, 7.036, 10.05], [2.268, 9.375, 5.933], [0.83, 1.436, 10.026], [5.518, 10.246, 5.524], [4.496, 5.091, 22.77], [0.314, 8.898, 19.188], [6.98, 10.34, 21.003], [8.455, 3.341, 22.389], [10.201, 6.93, 14.816], [0.487, 5.076, 19.111], [5.801, 8.686, 19.149], [1.731, 3.337, 21.004], [4.498, 8.589, 22.767], [6.978, 3.342, 21.007], [9.703, 3.349, 20.802], [4.499, 1.59, 22.767], [6.073, 9.469, 14.284], [5.866, 5.091, 21.297], [4.456, 10.342, 20.81], [0.375, 3.492, 16.987], [8.356, 1.734, 18.95], [1.731, 6.837, 21.006], [2.056, 1.585, 22.817], [9.75, 1.592, 22.756], [8.945, 8.51, 14.849], [0.617, 5.088, 21.289], [6.612, 4.257, 14.84], [7.31, 8.592, 22.818], [2.055, 5.085, 22.819], [2.861, 9.096, 18.479], [0.245, 6.756, 17.054], [5.606, 1.448, 19.091], [2.546, 9.007, 13.453], [0.62, 8.586, 21.286], [4.452, 6.843, 20.811], [8.41, 2.994, 16.734], [7.649, 10.427, 17.271], [0.909, 9.994, 12.919], [4.143, 3.063, 18.678], [3.488, 2.235, 15.315], [9.138, 10.311, 18.7], [0.621, 1.587, 21.286], [7.311, 1.59, 22.817], [2.219, 1.841, 12.979], [3.11, 1.319, 18.327], [4.446, 10.144, 18.737], [1.487, 10.447, 18.295], [2.056, 8.588, 22.817], [9.129, 5.257, 15.387], [6.98, 6.84, 21.007], [1.733, 10.338, 21.001], [5.07, 3.254, 14.366], [0.401, 1.465, 19.186], [8.5, 5.117, 18.424], [9.749, 5.093, 22.763], [9.588, 3.338, 18.588], [9.751, 8.589, 22.758], [8.456, 6.839, 22.39], [4.451, 3.346, 20.812], [9.703, 6.841, 20.802], [7.309, 5.09, 22.82], [3.201, 3.336, 22.396], [8.457, 10.339, 22.387], [5.868, 1.59, 21.296], [9.706, 10.341, 20.802], [3.203, 10.336, 22.393], [0.64, 1.77, 14.874], [6.89, 1.84, 17.393], [5.787, 3.622, 17.734], [9.633, 6.765, 18.699], [3.203, 6.836, 22.396], [5.869, 8.591, 21.295], [6.71, 8.563, 17.342], [10.411, 10.391, 17.07], [3.092, 4.542, 17.983], [1.445, 5.107, 17.1], [10.321, 6.792, 12.813], [2.507, 10.472, 15.117], [7.831, 9.538, 13.414], [3.517, 1.335, 12.127], [5.953, 1.705, 15.621], [5.092, 9.762, 16.893], [5.573, 10.122, 12.764], [7.313, 4.977, 16.479], [2.985, 7.093, 13.774], [8.383, 8.348, 18.544], [10.477, 10.007, 14.985], [3.287, 0.962, 10.623], [1.391, 5.337, 14.979], [1.086, 8.345, 14.94], [0.184, 1.315, 12.587], [4.752, 0.182, 15.162], [9.712, 3.374, 15.144], [3.839, 4.734, 14.368], [9.191, 0.455, 13.667]]}, "structure_after_r2SCAN": {"cell_angstrom": [10.5, 10.5, 28.0], "elements": "O Si O O Si Si O O O O O Si O Si O Si O O Si O O O O Si Si O Si O Si O Si O O O Si Si O O Si O O O Si O Si O Si Si Si O O O Si Si O O O Si O O O O O O O Si O O O O O O O O O Hf Hf O O O O O O O O Hf O O O O O O O Hf O O O O O O Hf Hf O O O O Hf O Hf Hf O O O Hf Hf O O O O Hf O O O Hf O Hf O O O Hf Hf Hf O Hf O Hf O Hf Hf Hf Hf O O Hf O O Sc Be O O Be Sc O O Sc O O O Sc Sc Sc O O", "tags": "1000001100100110001011011011110010101011100100010011000011100010000010102122111222221221122212122111122111111221111212211121222222222211112211111111111111111111111", "positions_angstrom": [[8.306, 9.489, 9.61], [5.124, 1.172, 6.202], [5.323, 3.706, 8.54], [8.865, 1.651, 5.904], [7.66, 2.62, 6.423], [10.136, 1.412, 6.875], [9.741, 3.364, 12.926], [1.589, 9.447, 10.065], [8.237, 4.099, 6.171], [4.528, 6.225, 8.546], [3.435, 8.632, 11.682], [8.641, 9.618, 8.031], [7.549, 8.554, 5.18], [2.271, 1.697, 14.484], [4.093, 0.168, 13.069], [0.167, 6.698, 8.566], [8.772, 8.165, 7.329], [3.753, 8.69, 9.007], [2.746, 8.317, 10.3], [9.89, 0.076, 7.753], [0.79, 4.149, 10.177], [6.366, 9.437, 11.568], [0.75, 8.021, 7.769], [9.433, 6.775, 11.434], [2.548, 5.607, 13.678], [2.434, 0.303, 8.065], [7.234, 8.653, 10.518], [8.223, 7.871, 11.6], [2.142, 0.438, 9.664], [3.306, 4.376, 9.923], [5.025, 7.752, 8.59], [9.002, 6.321, 5.361], [6.198, 1.732, 10.223], [10.246, 2.674, 7.903], [8.757, 3.766, 11.71], [6.013, 2.256, 8.736], [2.219, 6.758, 10.397], [3.163, 4.462, 7.142], [0.06, 2.83, 9.533], [4.779, 2.666, 12.32], [6.718, 6.91, 16.462], [3.552, 1.296, 5.821], [1.809, 5.321, 6.84], [6.599, 0.971, 12.766], [9.44, 5.14, 6.389], [1.423, 5.681, 8.393], [2.34, 0.419, 6.456], [2.078, 5.128, 10.644], [8.935, 7.883, 5.721], [7.305, 10.165, 7.307], [2.125, 4.958, 12.247], [7.21, 3.425, 11.98], [4.047, 4.688, 8.534], [1.264, 8.144, 6.22], [5.156, 1.198, 7.839], [0.493, 4.634, 6.12], [6.304, 7.748, 9.586], [6.239, 2.153, 11.771], [9.221, 2.767, 10.471], [9.471, 5.82, 7.867], [0.996, 1.225, 6.05], [10.416, 8.448, 5.317], [8.784, 5.311, 11.299], [2.024, 6.709, 5.974], [6.22, 2.295, 5.711], [6.49, 9.203, 6.259], [7.465, 2.416, 8.028], [5.609, 8.139, 7.114], [10.15, 7.1, 10.019], [2.268, 9.375, 5.933], [0.835, 1.466, 10.03], [5.518, 10.246, 5.524], [4.804, 5.259, 22.453], [0.522, 9.051, 18.835], [7.288, 10.508, 20.686], [8.763, 3.508, 22.072], [10.255, 7.123, 14.712], [0.791, 5.256, 18.826], [6.087, 8.882, 18.832], [2.038, 3.505, 20.687], [4.806, 8.757, 22.45], [7.286, 3.509, 20.69], [10.011, 3.516, 20.485], [4.806, 1.758, 22.45], [6.083, 9.518, 14.181], [6.174, 5.259, 20.98], [4.764, 10.51, 20.493], [0.672, 3.636, 16.777], [8.634, 1.871, 18.687], [2.039, 7.004, 20.689], [2.364, 1.753, 22.5], [10.058, 1.76, 22.439], [8.926, 8.649, 14.761], [0.925, 5.255, 20.972], [6.646, 4.474, 14.67], [7.618, 8.759, 22.501], [2.363, 5.252, 22.502], [3.034, 9.323, 18.263], [0.485, 6.878, 16.784], [5.874, 1.604, 18.801], [2.59, 9.126, 13.431], [0.928, 8.754, 20.969], [4.76, 7.01, 20.494], [8.674, 3.181, 16.475], [7.826, 10.61, 16.972], [1.046, 10.17, 12.837], [4.427, 3.211, 18.385], [3.523, 2.446, 15.161], [9.358, 10.402, 18.42], [0.929, 1.754, 20.969], [7.619, 1.757, 22.5], [2.273, 1.981, 12.869], [3.402, 1.486, 17.951], [4.676, 10.295, 18.46], [1.749, 10.679, 17.766], [2.364, 8.756, 22.5], [9.171, 5.494, 15.219], [7.288, 7.008, 20.69], [2.041, 10.505, 20.684], [5.123, 3.469, 14.231], [0.736, 1.61, 18.851], [8.77, 5.27, 18.201], [10.057, 5.26, 22.446], [9.84, 3.472, 18.311], [10.059, 8.756, 22.441], [8.764, 7.006, 22.073], [4.759, 3.513, 20.495], [10.011, 7.009, 20.484], [7.617, 5.258, 22.503], [3.509, 3.504, 22.079], [8.765, 10.506, 22.07], [6.176, 1.757, 20.978], [10.014, 10.508, 20.484], [3.511, 10.504, 22.076], [0.657, 1.888, 14.688], [7.176, 2.012, 17.139], [6.093, 3.828, 17.542], [9.866, 6.952, 18.414], [3.51, 7.004, 22.079], [6.177, 8.758, 20.978], [6.89, 8.719, 16.942], [10.497, 10.589, 16.782], [3.402, 4.723, 17.75], [1.72, 5.257, 16.935], [10.358, 6.908, 12.72], [2.551, 10.685, 15.182], [7.819, 9.619, 13.261], [3.538, 1.444, 12.042], [6.004, 1.933, 15.496], [5.202, 9.831, 16.616], [5.556, 10.166, 12.699], [7.433, 5.134, 16.31], [2.807, 7.16, 13.701], [8.592, 8.461, 18.128], [10.443, 10.209, 14.766], [3.312, 1.011, 10.563], [1.311, 5.28, 14.774], [1.091, 8.59, 14.861], [0.25, 1.456, 12.409], [4.841, 0.401, 15.026], [10.038, 3.726, 14.954], [3.848, 4.922, 14.294], [9.225, 0.508, 13.325]]}, "run_times": ["melt and quench of 2 cells with the learned potential PET-MAD, 64 runs (163 atoms): 2,626 to 5,977 s each on 4 vCPUs (AMD EPYC, Intel Xeon).", "r²SCAN relaxation, 128 runs (163 atoms): 97 to 1,027 s each on 16 vCPUs (AMD EPYC, Intel Xeon).", "HSE06 single point, 4 runs (163 atoms): 608 to 987 s each on 16 vCPUs (AMD EPYC, Intel Xeon)."]}